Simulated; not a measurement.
{"formula": "Bi2Cu2HfO4Se2", "space_group": "I4/mmm", "property": "band gap", "method": {"name": "HSE06, without phonons or spin–orbit coupling, but for the values that name the coupling", "program": "dft", "known_error": "In our tests on 56 compounds of Tl, Pb or Bi, HSE06 without spin–orbit coupling missed the measured gap by 0.5 eV on average, and was usually too wide."}, "notes": ["HSE06's band edges were sought on its k-mesh, at points where the ground state's bands lie at or near their edges, and where its own levels pointed to a narrower gap. So a place that symmetry doesn't fix is usually taken from those bands, and is only rough.", "The change that spin–orbit coupling makes to the gap is from HSE06 made self-consistent with it.", "In our tests on 16 gaps under 4 eV, HSE06 with the coupling was 0.2 eV narrower than measured on average, and it can be 1 eV narrower in an ionic crystal.", "Coordinates of k are in the reciprocal axes of the conventional cell.", "The remaining notes are on the crystal's structure and ground state.", "r²SCAN binds monovalent Cu in oxides too weakly against divalent Cu and the metal, by about 0.1 eV for each Cu atom in our test against measurement. So it makes Cu₂O unstable against CuO and Cu, though the real one is stable.", "The ground state's two gaps alone don't show whether spin–orbit coupling has inverted the bands."], "structure": {"cell": {"a": 3.758, "c": 23.86}, "sites": [["Bi", "4e", 0, 0, 0.393], ["Cu", "4d", 0, 0.5, 0.25], ["Hf", "2a", 0, 0, 0], ["O", "8g", 0, 0.5, 0.0517], ["Se", "4e", 0, 0, 0.1813]], "relaxed_in": "r²SCAN", "starting_structure": "a calculated one from the Alexandria database"}, "values": {"band_gap_eV": 1.22, "gap_type": "indirect", "valence_top_at": "near k = (0.17, 0.16, 1)", "conduction_bottom_at": "Γ", "least_direct_gap_eV": 1.58, "least_direct_gap_at": "Γ", "band_gap_with_spin_orbit_eV": 0.87, "least_direct_gap_with_spin_orbit_eV": 1.09}, "ground_state": {"method": "r²SCAN", "program": "dft", "energy_above_hull_meV_per_atom": 64, "band_gap_eV": 0.68, "band_gap_with_spin_orbit_eV": 0.39, "magnetic_order": "none"}, "run_times": {"this_property": ["HSE06 single point with band energies (11 atoms, 147 k-points, bands at 4 k-points): 46 s on 16 vCPUs (Intel Xeon).", "HSE06+SOC single point with band energies (11 atoms, 147 k-points, bands at 2 k-points): 4.8 min on 32 vCPUs (Intel Xeon).", "Together these used 2.8 vCPU-hours."]}}